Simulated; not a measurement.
{"formula": "TiNiSi", "space_group": "Pnma", "property": "electric field gradients and quadrupole couplings", "method": {"name": "r²SCAN", "program": "our DFT code", "known_error": "In our tests on 74 crystals, 83 quadrupole couplings of various elements lay typically 10% from the measured ones, and within 25% four times in five, though small ones can be far off."}, "notes": ["The gradients are for atoms at rest. Vzz is the tensor's principal value of largest size. A coupling is the size of eQVzz/h, for the isotope's tabulated quadrupole moment Q (Stone, IAEA, INDC(NDS)-0833, 2021).", "The gradient at Ni is less sure than the known error says. In our repeats of gradients over 0.3 × 10²¹ V/m² that passed our other checks, our DFT code's and VASP's sizes differed by over a quarter at 17 of 48 sites of Ni and 12 of 44 of Ir, against 4% of all others."], "caution": "Some of these results are doubtful; see the notes after them.", "values": {"sites": {"Ti": {"Vzz_1e21_V_per_m2": -2.23, "asymmetry": 0.0, "Vzz_axis": "towards a neighbouring Ni", "isotope": "49Ti", "quadrupole_coupling_size_MHz": 13.3, "highest_NQR_line_MHz": 2.86}, "Ni": {"Vzz_1e21_V_per_m2": 1.55, "asymmetry": 0.51, "isotope": "61Ni", "quadrupole_coupling_size_MHz": 6.08, "highest_NQR_line_MHz": 3.17}, "Si": {"Vzz_1e21_V_per_m2": 1.31, "asymmetry": 0.6}}}, "structure": {"cell": {"a": 6.128, "b": 3.642, "c": 6.966}, "sites": [["Ti", "4c", 0.0218, 0.25, 0.1814], ["Ni", "4c", 0.14, 0.25, 0.5604], ["Si", "4c", 0.2667, 0.25, 0.8787]], "relaxed_in": "r²SCAN", "starting_structure": "a measured one from the Crystallography Open Database"}, "ground_state": {"method": "r²SCAN", "program": "our DFT code", "energy_above_hull_meV_per_atom": 0, "magnetic_order": "none"}, "notes_on_the_results": {"notes": ["At Ni and Si, a coarser mesh of k-points may change the gradient by up to a quarter, or by 0.04 × 10²¹ V/m² where it is small.", "The remaining notes are on the crystal's structure and ground state.", "Learned potentials relaxed some other structures of this formula and put them higher, and DFT didn't calculate them, so one may still be lower."]}, "run_times": {"this_property": ["Our DFT code, r²SCAN single point with electric field gradients (12 atoms, 1,232 k-points): 13 s on 16 vCPUs (AMD EPYC).", "Our DFT code, r²SCAN single point with electric field gradients (12 atoms, 588 k-points): 19 s on 4 vCPUs (AMD EPYC).", "Together these used 4.7 vCPU-minutes."]}}